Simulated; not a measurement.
{"material": "amorphous As₁₃Te₅₆S₃₁", "nominal_atomic_percent": {"As": 13.0, "S": 31.0, "Te": 56.0}, "how_its_cells_were_made": "A learned potential (a NEP) cooled 6 melts of about 100 atoms (starting temperature 1200 K) at 0.7 K/ps, under 0.3 GPa, and another, PET-MAD, annealed them. VASP, in r²SCAN+rVV10 without spin, then relaxed each glass's atoms and volume at 0 K. The melts were cooled under a load, which was chosen to bring six trial glasses near their measured densities. So fast a quench leaves more disorder than a real glass has, and the composition may really crystallise or unmix.", "cell": "Number 1 of 6. One cell's values scatter about the glass's.", "atoms_in_the_cell": {"As": 12, "S": 30, "Te": 54}, "structure": {"method": "A learned potential's quench, last relaxed in r²SCAN+rVV10 by our DFT code.", "cubic_cell_side_angstrom": 14.465, "positions_angstrom": {"As": [[2.25, 10.55, 9.66], [6.97, 8.55, 12.22], [11.14, 1.28, 9.48], [9.04, 10.51, 9.5], [2.62, 2.88, 9.76], [4.25, 4.68, 1.19], [7.04, 5.29, 3.44], [2.03, 14.0, 10.0], [5.77, 8.83, 9.26], [4.88, 5.95, 6.02], [13.73, 2.94, 10.39], [4.14, 2.55, 12.66]], "S": [[5.04, 7.89, 13.3], [5.13, 4.41, 4.43], [3.88, 4.78, 10.0], [2.89, 5.02, 6.71], [13.38, 0.73, 9.87], [0.71, 12.17, 9.72], [3.97, 1.28, 14.42], [2.22, 11.0, 6.45], [6.05, 10.26, 11.02], [6.62, 7.06, 10.46], [7.1, 2.0, 1.59], [7.58, 10.87, 13.9], [11.04, 0.81, 12.8], [10.87, 10.05, 8.31], [3.44, 13.21, 11.6], [8.78, 12.73, 9.04], [1.23, 6.24, 3.23], [4.0, 10.06, 6.35], [1.91, 2.57, 11.92], [0.75, 9.01, 9.16], [7.55, 9.52, 8.01], [10.83, 0.92, 7.25], [11.76, 3.5, 9.39], [4.32, 4.75, 13.41], [3.48, 13.76, 8.26], [2.09, 6.7, 7.5], [5.88, 6.19, 1.57], [12.31, 0.46, 2.59], [0.73, 3.6, 8.77], [7.15, 7.22, 4.55]], "Te": [[4.42, 9.66, 3.89], [5.82, 12.95, 8.72], [7.97, 11.09, 5.3], [0.23, 3.86, 2.59], [12.59, 13.43, 12.36], [13.32, 12.43, 3.18], [7.77, 14.18, 12.41], [11.37, 5.21, 1.74], [9.88, 4.97, 11.98], [10.54, 9.79, 5.43], [10.79, 9.69, 13.1], [2.18, 1.44, 5.62], [4.16, 9.79, 0.01], [8.36, 2.93, 10.55], [5.49, 13.51, 5.55], [0.38, 11.24, 13.46], [9.51, 14.39, 4.16], [7.78, 5.54, 13.78], [11.02, 12.93, 7.56], [2.2, 13.5, 13.65], [7.61, 2.37, 13.59], [2.24, 6.58, 1.12], [13.93, 1.3, 1.08], [7.26, 1.14, 5.72], [2.15, 9.53, 12.31], [8.86, 4.11, 6.13], [9.31, 6.99, 1.29], [0.27, 9.89, 3.51], [6.91, 9.72, 1.48], [13.95, 1.18, 6.03], [12.76, 7.07, 10.48], [12.34, 6.92, 6.98], [5.89, 12.7, 13.81], [4.83, 13.98, 2.79], [6.65, 4.73, 7.87], [0.31, 9.37, 6.37], [13.31, 4.67, 5.66], [11.53, 11.95, 0.04], [10.68, 9.51, 2.56], [5.24, 2.35, 7.6], [0.8, 4.4, 14.36], [2.4, 6.7, 10.01], [12.39, 2.65, 13.63], [8.23, 12.17, 2.8], [6.24, 0.95, 10.07], [3.02, 11.77, 2.9], [10.02, 7.11, 10.2], [2.68, 1.49, 2.9], [12.78, 7.76, 13.25], [13.75, 12.89, 5.99], [12.89, 7.82, 2.7], [9.6, 6.93, 5.75], [9.49, 1.6, 1.93], [11.21, 3.6, 4.11]]}}, "density": {"method": "The volume that VASP's r²SCAN+rVV10 gave after the learned potential's quench.", "known_error": "It was about 4% under the measured density in 32 chalcogenide glasses and films.", "g_per_cm3": 4.8}, "thermal_conductivity": {"method": "Calculated by the harmonic theory of Allen and Feldman, in r²SCAN+rVV10 without spin, by our plane-wave PAW DFT code. That relaxed the cell's atoms again at its volume, to 0.003 eV/Å, and found its force constants by perturbation theory, at 300 eV and Γ. They were interpolated to 4×4×4 wavevectors, with the long-ranged forces of the Born charges. A mode's diffusivity sums its couplings to the others by the heat flux, and we gave that sum's delta function a Gaussian's standard deviation of 0.37 meV, which is four spacings of the lower half of the modes. The modes have Bose–Einstein statistics, and the structure is frozen at every temperature. Anharmonicity, the long free paths of sound waves, any electrons' heat and a film's interfaces are left out.", "known_error": "It usually reads low, and it failed its check on changes. For about 35 chalcogenide glasses and films at room temperature, it gave a median of about 0.75 of the measured value, and 0.6 to 1.15 for eight in ten. Most bulk selenides read about 0.7, as did Ge₂Sb₂Te₅, the best-measured film, while one laboratory's films and two Te-rich glasses mostly read high. It followed the changes among bulk Ge–Ga–Se glasses, but among like tellurides it did worse than assuming none. Other temperatures are unchecked, and many such glasses soften or crystallise below 600 K.", "at_300_k_w_per_m_k": 0.15, "along_x_y_and_z_at_300_k_w_per_m_k": [0.138, 0.16, 0.152], "by_temperature_w_per_m_k": {"100 K": 0.138, "150 K": 0.145, "200 K": 0.148, "250 K": 0.149, "300 K": 0.15, "400 K": 0.151, "500 K": 0.151, "600 K": 0.152}}, "dielectric_response": {"method": "Perturbation theory in r²SCAN+rVV10 by our DFT code, on one shifted k-point, with the ions' part from the harmonic modes at Γ. One soft mode can dominate that part in a cell.", "known_error": "These weren't checked against measurements, and defect levels in a quenched cell's gap can inflate them. In 99 chalcogenide cells the electronic constant was a median 6% above that of a method in VASP, and the static one 9%. In this cell, the program warned that the k-points may be too few for this response.", "electronic_dielectric_constant": 14.9, "static_dielectric_constant": 35.3, "mean_born_charges_e": {"As": 2.34, "S": -1.84, "Te": 0.5}}, "run_times": ["r²SCAN+rVV10 relaxation, perturbation theory with a field and Allen–Feldman sums in our DFT code (96 atoms): 893 s on 16 vCPUs (AMD EPYC)."]}